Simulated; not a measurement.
{"material": "amorphous Hf₀.₇Ti₀.₃O₂ on Ge", "family": "amorphous insulators on silicon, germanium and other cubic channels", "design": {"channel": "Ge", "host": "Hf", "guest": "Ti", "share": 0.3, "nitrogen": 0}, "what": "one periodic stack of amorphous Hf₀.₇Ti₀.₃O₂ and Ge(001), with two interfaces", "formula": "Hf28Ti12Ge88O96", "method": "A stack is periodic, with two abrupt interfaces on Ge(001), and has no native oxide, interlayer, hydrogen or fixed charge. The insulator has just enough extra anions to take the electrons of the faces' cut bonds. The insulator was melted and quenched between the faces by the learned potential PET-MAD, with every mass set to 25 u, under restraints that keep the channel whole, its back bonds free of anions, the anions apart and the film unpolarised. Then r²SCAN relaxed it for up to about eight steps at one k-point, with the channel's inner planes held, and lined up the two sides by the potentials at their atoms. The insulator's edges are medians over 6 cells of the glass alone, which PET-MAD quenched and r²SCAN relaxed. They are from PBE0 with 1/ε∞ of exact exchange, in one snapshot of PET-MAD's zero-point and 300 K vibrations. The channel's edges are HSE06's at r²SCAN's lattice, with the valence edge raised as spin–orbit coupling raises r²SCAN's. The code is our DFT code, but for the channel's lattice and spin–orbit shift and the glass's ε∞, which are VASP's.", "check_against_measurements": {"summary": "This method failed its check, against internal photoemission from one group on 12 channels and photoemission from seven groups on silicon. Between channels, a change in the insulator's conduction edge over the channel's valence edge was 0.68 eV off (root mean square), where 0.5 was allowed and predicting no change gives 0.70. A change of insulator was 0.69 eV off for electrons, against 0.64, and 0.87 for holes, against 0.92. Without silica, both were about twice as far off as predicting no change. Against internal photoemission, the conduction edges of insulators other than silica lay 0.5 eV too low on silicon, on average, and 0.5 eV too high on germanium. Barriers for holes were 0.7 eV too high on average, and Al₂O₃'s and HfO₂'s on silicon 0.9 to 2.3 eV too high. Nine of the alloy channels weren't compared, SiGe among them. The channel's gap, which the barrier for electrons subtracts, is unchecked, as are the density, the permittivity and the bonds.", "properties": {}}, "caveats": ["The potential feels no long-range field, and it sets where the ions near the interface end up, and so the interface's dipole. Melting eight pairs again in r²SCAN moved their mean barriers by up to 0.7 eV, and the standard errors leave that out.", "A stack has a gap if r²SCAN gives it over 0.3 eV at its one k-point. The others are averaged in, and the mean is unsound if they are the majority.", "By our own rule, a cell is partly crystallised if its cations' strongest Bragg peak is over half a perfect crystal's. Glassy ones have 0.15 to 0.4 of it, and some lie between.", "The hybrid's gaps of these glasses can miss those of real films by about 2 eV either way. Silica's is 9.9 eV against a measured 8.9 (Afanas'ev and Stesmans, 2000)."], "against_photoemission": "This very pair wasn't compared. In the check's HfO₂ on Ge, the insulator's conduction edge over the channel's valence edge is 0.52 eV above one group's measured value, and the barrier for holes is within 0.1 eV of what follows from that group's gap of the insulator. This design may miss by another amount.", "this_stack": {"electron_barrier_ev": 2.487, "hole_barrier_ev": 2.185, "r2scan_gap_at_one_k_point_ev": 0.496}, "mean_of_all_stacks": {"electron_barrier_ev": 1.881, "hole_barrier_ev": 2.792, "percent_with_a_gap": 90.0}, "partly_crystallised": false, "strongest_bragg_peak_of_the_cations": 0.205, "mean_atom_of_the_channel_faces": {"bonds_to_insulator_anions": 2.0, "bonds_to_insulator_cations": 0.0, "bonds_along_the_face": 0.0, "share_with_under_four_bonds": 0.062}, "largest_force_left_ev_angstrom": 0.09, "quench_ps": 13.8, "structure_from_learned_potential": {"lattice_angstrom": [[11.361, 0.0, 0.0], [0.0, 11.361, 0.0], [0.0, 0.0, 30.412]], "sites_fractional": [["Ge", 0.0281, 0.0122, 0.4639], ["Ge", 0.2275, 0.2295, 0.4627], ["Ge", 0.9795, 0.4773, 0.4722], ["Ge", 0.2824, 0.7755, 0.4576], ["Ge", 0.5078, 0.0349, 0.4721], ["Ge", 0.7214, 0.2485, 0.4716], ["Ge", 0.5216, 0.5298, 0.4746], ["Ge", 0.7415, 0.7385, 0.4697], ["Ge", 0.1148, 0.3764, 0.4205], ["Ge", 0.3767, 0.1296, 0.4184], ["Ge", 0.1308, 0.8787, 0.4148], ["Ge", 0.384, 0.62, 0.4195], ["Ge", 0.6162, 0.3822, 0.4226], ["Ge", 0.8731, 0.133, 0.4259], ["Ge", 0.6233, 0.8851, 0.4271], ["Ge", 0.8812, 0.626, 0.4224], ["Ge", 0.9972, 0.248, 0.3742], ["Ge", 0.2566, 0.0042, 0.3715], ["Ge", 0.0005, 0.7493, 0.3736], ["Ge", 0.2503, 0.4973, 0.3752], ["Ge", 0.5008, 0.2544, 0.3739], ["Ge", 0.7519, 0.0015, 0.3775], ["Ge", 0.5062, 0.7551, 0.3755], ["Ge", 0.7504, 0.5026, 0.3758], ["Ge", 0.125, 0.125, 0.3269], ["Ge", 0.375, 0.375, 0.3269], ["Ge", 0.125, 0.625, 0.3269], ["Ge", 0.375, 0.875, 0.3269], ["Ge", 0.625, 0.125, 0.3269], ["Ge", 0.875, 0.375, 0.3269], ["Ge", 0.625, 0.625, 0.3269], ["Ge", 0.875, 0.875, 0.3269], ["Ge", 0.0, 0.0, 0.2802], ["Ge", 0.25, 0.25, 0.2802], ["Ge", 0.0, 0.5, 0.2802], ["Ge", 0.25, 0.75, 0.2802], ["Ge", 0.5, 0.0, 0.2802], ["Ge", 0.75, 0.25, 0.2802], ["Ge", 0.5, 0.5, 0.2802], ["Ge", 0.75, 0.75, 0.2802], ["Ge", 0.125, 0.375, 0.2335], ["Ge", 0.375, 0.125, 0.2335], ["Ge", 0.125, 0.875, 0.2335], ["Ge", 0.375, 0.625, 0.2335], ["Ge", 0.625, 0.375, 0.2335], ["Ge", 0.875, 0.125, 0.2335], ["Ge", 0.625, 0.875, 0.2335], ["Ge", 0.875, 0.625, 0.2335], ["Ge", 0.0, 0.25, 0.1868], ["Ge", 0.25, 0.0, 0.1868], ["Ge", 0.0, 0.75, 0.1868], ["Ge", 0.25, 0.5, 0.1868], ["Ge", 0.5, 0.25, 0.1868], ["Ge", 0.75, 0.0, 0.1868], ["Ge", 0.5, 0.75, 0.1868], ["Ge", 0.75, 0.5, 0.1868], ["Ge", 0.125, 0.125, 0.1401], ["Ge", 0.375, 0.375, 0.1401], ["Ge", 0.125, 0.625, 0.1401], ["Ge", 0.375, 0.875, 0.1401], ["Ge", 0.625, 0.125, 0.1401], ["Ge", 0.875, 0.375, 0.1401], ["Ge", 0.625, 0.625, 0.1401], ["Ge", 0.875, 0.875, 0.1401], ["Ge", 0.0001, 0.9954, 0.0914], ["Ge", 0.2496, 0.2536, 0.0916], ["Ge", 0.0069, 0.4921, 0.0915], ["Ge", 0.2519, 0.7492, 0.0915], ["Ge", 0.5024, 0.9943, 0.0945], ["Ge", 0.7583, 0.2461, 0.0928], ["Ge", 0.4992, 0.4978, 0.0923], ["Ge", 0.7541, 0.7516, 0.0932], ["Ge", 0.1266, 0.3682, 0.0386], ["Ge", 0.374, 0.1167, 0.0507], ["Ge", 0.1213, 0.8662, 0.0435], ["Ge", 0.3815, 0.6279, 0.0442], ["Ge", 0.6276, 0.3677, 0.0483], ["Ge", 0.8851, 0.1264, 0.043], ["Ge", 0.6239, 0.8708, 0.0466], ["Ge", 0.8888, 0.6299, 0.0488], ["Ge", 0.0371, 0.2066, 0.989], ["Ge", 0.2458, 0.0013, 0.003], ["Ge", 0.0251, 0.7187, 0.992], ["Ge", 0.2492, 0.5137, 0.9966], ["Ge", 0.5235, 0.2137, 0.0056], ["Ge", 0.738, 0.0104, 0.0029], ["Ge", 0.5235, 0.7337, 0.9948], ["Ge", 0.743, 0.5175, 0.0104], ["Hf", 0.9432, 0.4902, 0.8262], ["Ti", 0.5426, 0.0033, 0.6546], ["O", 0.9838, 0.2324, 0.9367], ["O", 0.6553, 0.6098, 0.4774], ["O", 0.147, 0.2042, 0.7611], ["O", 0.1547, 0.1076, 0.976], ["Hf", 0.4436, 0.6466, 0.8391], ["Hf", 0.8471, 0.8704, 0.6754], ["O", 0.9252, 0.1678, 0.6312], ["Hf", 0.9663, 0.19, 0.8737], ["Hf", 0.3266, 0.1104, 0.8426], ["O", 0.4935, 0.8148, 0.8582], ["Ti", 0.9275, 0.8274, 0.5503], ["Hf", 0.2945, 0.1306, 0.5568], ["O", 0.264, 0.7416, 0.5154], ["O", 0.3229, 0.6661, 0.7969], ["O", 0.897, 0.8369, 0.7398], ["O", 0.2195, 0.5298, 0.5752], ["O", 0.1055, 0.5489, 0.8623], ["Ti", 0.5601, 0.1213, 0.9114], ["O", 0.3764, 0.4287, 0.638], ["O", 0.1411, 0.1138, 0.8554], ["Ti", 0.5691, 0.4461, 0.7542], ["Hf", 0.2483, 0.091, 0.7248], ["Hf", 0.3947, 0.8593, 0.5456], ["O", 0.7123, 0.7556, 0.6941], ["O", 0.1029, 0.567, 0.4897], ["O", 0.8525, 0.7177, 0.6271], ["Hf", 0.7217, 0.5832, 0.9167], ["O", 0.4273, 0.0916, 0.7021], ["Ti", 0.1475, 0.3473, 0.7366], ["Ti", 0.2294, 0.4968, 0.6386], ["O", 0.9157, 0.6451, 0.803], ["O", 0.3727, 0.7125, 0.5908], ["O", 0.4464, 0.5503, 0.7385], ["O", 0.3984, 0.8696, 0.4753], ["O", 0.8094, 0.9384, 0.9607], ["O", 0.9823, 0.7394, 0.9374], ["O", 0.1359, 0.6821, 0.7464], ["Hf", 0.2105, 0.4111, 0.8437], ["O", 0.6028, 0.2964, 0.7917], ["Hf", 0.7659, 0.164, 0.6581], ["O", 0.4197, 0.0534, 0.9006], ["O", 0.0283, 0.8591, 0.6647], ["O", 0.9914, 0.91, 0.5051], ["O", 0.2451, 0.9525, 0.5644], ["Hf", 0.0171, 0.7701, 0.7834], ["Hf", 0.3629, 0.8679, 0.9069], ["O", 0.2168, 0.483, 0.7032], ["O", 0.5673, 0.5195, 0.8105], ["O", 0.1387, 0.0739, 0.6688], ["O", 0.812, 0.4859, 0.9603], ["Hf", 0.7236, 0.6082, 0.655], ["O", 0.9093, 0.4798, 0.5726], ["O", 0.3749, 0.1823, 0.6079], ["O", 0.4969, 0.7734, 0.9415], ["Hf", 0.4199, 0.2699, 0.6627], ["O", 0.1347, 0.6378, 0.6484], ["O", 0.626, 0.1338, 0.4876], ["O", 0.3435, 0.9209, 0.9714], ["O", 0.9007, 0.1606, 0.7914], ["O", 0.8663, 0.5121, 0.6638], ["O", 0.6401, 0.6218, 0.9827], ["O", 0.0164, 0.9474, 0.8005], ["O", 0.5025, 0.0613, 0.8205], ["Ti", 0.2856, 0.5792, 0.7468], ["O", 0.3624, 0.4949, 0.8629], ["O", 0.4679, 0.923, 0.609], ["O", 0.0452, 0.3371, 0.8508], ["O", 0.6522, 0.5439, 0.7157], ["Hf", 0.6007, 0.915, 0.818], ["O", 0.7774, 0.9105, 0.8257], ["O", 0.0776, 0.7798, 0.8463], ["O", 0.2563, 0.8681, 0.6427], ["Hf", 0.5294, 0.1556, 0.7611], ["O", 0.174, 0.8768, 0.9115], ["O", 0.9493, 0.9352, 0.5921], ["O", 0.3526, 0.1552, 0.7786], ["O", 0.5036, 0.8695, 0.6889], ["O", 0.5804, 0.1656, 0.651], ["Hf", 0.5447, 0.7079, 0.7196], ["O", 0.2073, 0.9235, 0.7339], ["Hf", 0.8077, 0.9059, 0.8962], ["Hf", 0.8534, 0.9995, 0.7712], ["Hf", 0.0767, 0.2327, 0.6436], ["Hf", 0.1171, 0.9696, 0.6159], ["O", 0.8073, 0.4954, 0.8703], ["Hf", 0.1718, 0.7889, 0.6939], ["Ti", 0.766, 0.409, 0.5727], ["O", 0.75, 0.3341, 0.5183], ["O", 0.658, 0.0043, 0.8905], ["Ti", 0.1097, 0.9508, 0.8574], ["O", 0.9555, 0.0041, 0.8835], ["O", 0.1495, 0.6208, 0.9705], ["O", 0.5604, 0.7754, 0.7782], ["O", 0.2512, 0.4354, 0.7815], ["O", 0.5488, 0.7557, 0.545], ["O", 0.6605, 0.0262, 0.7632], ["O", 0.3119, 0.7013, 0.8898], ["Hf", 0.1358, 0.6992, 0.8998], ["O", 0.746, 0.3041, 0.6131], ["O", 0.2791, 0.9419, 0.8442], ["Ti", 0.4051, 0.7898, 0.6442], ["O", 0.7576, 0.2608, 0.7116], ["O", 0.752, 0.742, 0.8961], ["O", 0.6271, 0.109, 0.9762], ["O", 0.3111, 0.2797, 0.872], ["O", 0.481, 0.5235, 0.5304], ["O", 0.7034, 0.9789, 0.6482], ["Ti", 0.1601, 0.6305, 0.5392], ["Hf", 0.8889, 0.2962, 0.7512], ["O", 0.5586, 0.2554, 0.878], ["O", 0.0309, 0.7038, 0.5653], ["O", 0.0138, 0.2994, 0.7019], ["O", 0.4415, 0.0333, 0.5263], ["O", 0.4987, 0.318, 0.7218], ["O", 0.7931, 0.7784, 0.5223], ["O", 0.4727, 0.2479, 0.9528], ["O", 0.1401, 0.108, 0.4853], ["O", 0.0221, 0.4206, 0.77], ["O", 0.5395, 0.6711, 0.643], ["O", 0.6691, 0.5416, 0.5924], ["O", 0.8017, 0.2482, 0.8683], ["O", 0.8552, 0.0367, 0.7046], ["O", 0.2511, 0.259, 0.688], ["Hf", 0.4338, 0.3805, 0.9075], ["O", 0.2971, 0.2619, 0.5124], ["Ti", 0.5222, 0.629, 0.5762], ["O", 0.8047, 0.4038, 0.7942], ["Hf", 0.6865, 0.3651, 0.8461], ["O", 0.3313, 0.4511, 0.954], ["O", 0.344, 0.7077, 0.6974], ["Hf", 0.978, 0.5778, 0.6217], ["O", 0.5853, 0.4795, 0.8984], ["O", 0.136, 0.1402, 0.5878], ["O", 0.0982, 0.4089, 0.6287]]}, "structure_after_r2scan": {"lattice_angstrom": [[11.361, 0.0, 0.0], [0.0, 11.361, 0.0], [0.0, 0.0, 30.412]], "sites_fractional": [["Ge", 0.0278, 0.0123, 0.4619], ["Ge", 0.2194, 0.2353, 0.463], ["Ge", 0.9737, 0.4678, 0.483], ["Ge", 0.2804, 0.7816, 0.4574], ["Ge", 0.4945, 0.0339, 0.4731], ["Ge", 0.7139, 0.2444, 0.4726], ["Ge", 0.5162, 0.5317, 0.4742], ["Ge", 0.7393, 0.7369, 0.4685], ["Ge", 0.1065, 0.3856, 0.4199], ["Ge", 0.3717, 0.1338, 0.4174], ["Ge", 0.1294, 0.8791, 0.4135], ["Ge", 0.3792, 0.6232, 0.42], ["Ge", 0.6151, 0.3821, 0.4234], ["Ge", 0.8696, 0.1331, 0.4268], ["Ge", 0.6208, 0.8862, 0.4252], ["Ge", 0.8871, 0.6151, 0.4233], ["Ge", 0.9964, 0.2481, 0.3748], ["Ge", 0.256, 0.0042, 0.3712], ["Ge", 0.9974, 0.7463, 0.374], ["Ge", 0.2492, 0.497, 0.3751], ["Ge", 0.5012, 0.2555, 0.3738], ["Ge", 0.7512, 0.0024, 0.3771], ["Ge", 0.5049, 0.754, 0.3755], ["Ge", 0.7503, 0.5025, 0.3763], ["Ge", 0.125, 0.125, 0.3269], ["Ge", 0.375, 0.375, 0.3269], ["Ge", 0.125, 0.625, 0.3269], ["Ge", 0.375, 0.875, 0.3269], ["Ge", 0.625, 0.125, 0.3269], ["Ge", 0.875, 0.375, 0.3269], ["Ge", 0.625, 0.625, 0.3269], ["Ge", 0.875, 0.875, 0.3269], ["Ge", 0.0, 0.0, 0.2802], ["Ge", 0.25, 0.25, 0.2802], ["Ge", 0.0, 0.5, 0.2802], ["Ge", 0.25, 0.75, 0.2802], ["Ge", 0.5, 0.0, 0.2802], ["Ge", 0.75, 0.25, 0.2802], ["Ge", 0.5, 0.5, 0.2802], ["Ge", 0.75, 0.75, 0.2802], ["Ge", 0.125, 0.375, 0.2335], ["Ge", 0.375, 0.125, 0.2335], ["Ge", 0.125, 0.875, 0.2335], ["Ge", 0.375, 0.625, 0.2335], ["Ge", 0.625, 0.375, 0.2335], ["Ge", 0.875, 0.125, 0.2335], ["Ge", 0.625, 0.875, 0.2335], ["Ge", 0.875, 0.625, 0.2335], ["Ge", 0.0, 0.25, 0.1868], ["Ge", 0.25, 0.0, 0.1868], ["Ge", 0.0, 0.75, 0.1868], ["Ge", 0.25, 0.5, 0.1868], ["Ge", 0.5, 0.25, 0.1868], ["Ge", 0.75, 0.0, 0.1868], ["Ge", 0.5, 0.75, 0.1868], ["Ge", 0.75, 0.5, 0.1868], ["Ge", 0.125, 0.125, 0.1401], ["Ge", 0.375, 0.375, 0.1401], ["Ge", 0.125, 0.625, 0.1401], ["Ge", 0.375, 0.875, 0.1401], ["Ge", 0.625, 0.125, 0.1401], ["Ge", 0.875, 0.375, 0.1401], ["Ge", 0.625, 0.625, 0.1401], ["Ge", 0.875, 0.875, 0.1401], ["Ge", 0.9966, 0.997, 0.092], ["Ge", 0.2472, 0.2549, 0.0925], ["Ge", 0.0041, 0.4931, 0.0923], ["Ge", 0.2492, 0.751, 0.0924], ["Ge", 0.4996, 0.9964, 0.095], ["Ge", 0.7551, 0.2492, 0.0931], ["Ge", 0.4971, 0.4996, 0.0931], ["Ge", 0.7508, 0.754, 0.0936], ["Ge", 0.1215, 0.3685, 0.0395], ["Ge", 0.3689, 0.1175, 0.0512], ["Ge", 0.1166, 0.867, 0.0446], ["Ge", 0.3767, 0.6287, 0.0455], ["Ge", 0.6225, 0.3691, 0.048], ["Ge", 0.8779, 0.1264, 0.0434], ["Ge", 0.6182, 0.8717, 0.0467], ["Ge", 0.8818, 0.6281, 0.0498], ["Ge", 0.0279, 0.2091, 0.9902], ["Ge", 0.2377, 0.0043, 0.0044], ["Ge", 0.0189, 0.7169, 0.995], ["Ge", 0.2424, 0.5152, 0.9995], ["Ge", 0.515, 0.2167, 0.0064], ["Ge", 0.728, 0.0136, 0.0037], ["Ge", 0.5145, 0.7352, 0.9961], ["Ge", 0.7358, 0.5192, 0.0104], ["Hf", 0.9234, 0.4915, 0.827], ["Ti", 0.5234, 0.0055, 0.6566], ["O", 0.972, 0.2329, 0.9379], ["O", 0.6476, 0.6146, 0.4768], ["O", 0.122, 0.2068, 0.7612], ["O", 0.1464, 0.1115, 0.9783], ["Hf", 0.4239, 0.648, 0.8394], ["Hf", 0.8262, 0.8706, 0.6778], ["O", 0.9052, 0.1665, 0.6311], ["Hf", 0.9476, 0.1925, 0.8745], ["Hf", 0.3064, 0.1136, 0.8441], ["O", 0.4747, 0.8165, 0.8592], ["Ti", 0.9255, 0.8288, 0.5464], ["Hf", 0.2794, 0.1361, 0.5572], ["O", 0.2559, 0.7498, 0.5146], ["O", 0.3015, 0.6679, 0.798], ["O", 0.879, 0.8382, 0.7409], ["O", 0.2133, 0.5343, 0.5773], ["O", 0.0864, 0.5505, 0.8635], ["Ti", 0.5417, 0.1241, 0.9122], ["O", 0.3577, 0.4305, 0.6402], ["O", 0.1209, 0.1157, 0.8555], ["Ti", 0.5476, 0.4464, 0.7547], ["Hf", 0.2257, 0.0949, 0.7256], ["Hf", 0.3836, 0.866, 0.5471], ["O", 0.6903, 0.7568, 0.6956], ["O", 0.0962, 0.5652, 0.495], ["O", 0.8351, 0.719, 0.6304], ["Hf", 0.704, 0.5852, 0.9173], ["O", 0.4052, 0.0932, 0.704], ["Ti", 0.1272, 0.3511, 0.737], ["Ti", 0.2101, 0.499, 0.6398], ["O", 0.8985, 0.6481, 0.8052], ["O", 0.3548, 0.719, 0.5904], ["O", 0.425, 0.5531, 0.7395], ["O", 0.3946, 0.8789, 0.4757], ["O", 0.7937, 0.9428, 0.9603], ["O", 0.9722, 0.7353, 0.9411], ["O", 0.1148, 0.6864, 0.7462], ["Hf", 0.191, 0.4138, 0.8445], ["O", 0.5818, 0.2973, 0.7926], ["Hf", 0.7466, 0.166, 0.6595], ["O", 0.401, 0.0575, 0.9022], ["O", 0.0068, 0.8677, 0.6634], ["O", 0.9971, 0.8999, 0.5005], ["O", 0.2329, 0.9588, 0.5651], ["Hf", 0.999, 0.7724, 0.785], ["Hf", 0.3459, 0.8693, 0.9078], ["O", 0.1959, 0.4861, 0.704], ["O", 0.5464, 0.5199, 0.8113], ["O", 0.1193, 0.0793, 0.6688], ["O", 0.8001, 0.4896, 0.9596], ["Hf", 0.7046, 0.6096, 0.6562], ["O", 0.8883, 0.4833, 0.5723], ["O", 0.3595, 0.1828, 0.6089], ["O", 0.4827, 0.7715, 0.9429], ["Hf", 0.399, 0.272, 0.6639], ["O", 0.1127, 0.6396, 0.6494], ["O", 0.6181, 0.1279, 0.4866], ["O", 0.3328, 0.9236, 0.9721], ["O", 0.8795, 0.1619, 0.7935], ["O", 0.8461, 0.5118, 0.664], ["O", 0.6298, 0.6232, 0.9845], ["O", 0.9944, 0.9485, 0.8027], ["O", 0.4783, 0.0599, 0.8207], ["Ti", 0.2637, 0.5845, 0.7472], ["O", 0.3431, 0.4964, 0.8638], ["O", 0.4503, 0.9264, 0.6104], ["O", 0.0252, 0.3395, 0.8517], ["O", 0.6301, 0.5446, 0.716], ["Hf", 0.5783, 0.9157, 0.8173], ["O", 0.7548, 0.9126, 0.8264], ["O", 0.0627, 0.7819, 0.8475], ["O", 0.2358, 0.8693, 0.6425], ["Hf", 0.5062, 0.1574, 0.7624], ["O", 0.157, 0.8777, 0.9135], ["O", 0.9428, 0.9398, 0.5858], ["O", 0.329, 0.1599, 0.7803], ["O", 0.4809, 0.8704, 0.6901], ["O", 0.5616, 0.1677, 0.6544], ["Hf", 0.5231, 0.7079, 0.7202], ["O", 0.1834, 0.9268, 0.7338], ["Hf", 0.7871, 0.9102, 0.8959], ["Hf", 0.833, 0.0021, 0.7726], ["Hf", 0.0545, 0.236, 0.6437], ["Hf", 0.1015, 0.9759, 0.6152], ["O", 0.787, 0.4981, 0.8705], ["Hf", 0.1474, 0.7936, 0.6932], ["Ti", 0.7452, 0.4113, 0.5735], ["O", 0.7333, 0.3327, 0.5194], ["O", 0.6376, 0.0075, 0.8917], ["Ti", 0.0903, 0.9525, 0.8591], ["O", 0.9367, 0.0066, 0.8853], ["O", 0.1424, 0.6225, 0.9743], ["O", 0.5367, 0.7747, 0.779], ["O", 0.2283, 0.4392, 0.782], ["O", 0.5361, 0.7604, 0.5468], ["O", 0.6387, 0.0289, 0.764], ["O", 0.295, 0.7025, 0.8913], ["Hf", 0.1193, 0.7002, 0.9007], ["O", 0.7267, 0.3073, 0.6144], ["O", 0.2598, 0.9445, 0.8465], ["Ti", 0.3847, 0.7922, 0.6453], ["O", 0.7396, 0.2641, 0.7124], ["O", 0.7397, 0.7446, 0.8985], ["O", 0.6148, 0.1109, 0.978], ["O", 0.2897, 0.2821, 0.8735], ["O", 0.4703, 0.5284, 0.5296], ["O", 0.6839, 0.9803, 0.6502], ["Ti", 0.1566, 0.6378, 0.5417], ["Hf", 0.8711, 0.2964, 0.7523], ["O", 0.5369, 0.2561, 0.8778], ["O", 0.0216, 0.7044, 0.5667], ["O", 0.9935, 0.3034, 0.7017], ["O", 0.4297, 0.0405, 0.5274], ["O", 0.4764, 0.3198, 0.7231], ["O", 0.7857, 0.7834, 0.5209], ["O", 0.462, 0.2524, 0.9542], ["O", 0.1362, 0.11, 0.4846], ["O", 0.0002, 0.4232, 0.7703], ["O", 0.5176, 0.6729, 0.6438], ["O", 0.6494, 0.5441, 0.594], ["O", 0.782, 0.25, 0.8707], ["O", 0.8347, 0.0387, 0.7064], ["O", 0.2314, 0.2621, 0.6893], ["Hf", 0.4154, 0.382, 0.9079], ["O", 0.2859, 0.2687, 0.5128], ["Ti", 0.5047, 0.6329, 0.5767], ["O", 0.7858, 0.4024, 0.7955], ["Hf", 0.6668, 0.3661, 0.847], ["O", 0.3196, 0.4539, 0.9557], ["O", 0.321, 0.7097, 0.6976], ["Hf", 0.9574, 0.5791, 0.6223], ["O", 0.5672, 0.48, 0.8996], ["O", 0.121, 0.147, 0.5879], ["O", 0.0791, 0.4126, 0.6281]]}, "definitions": "The barrier for holes is the channel's valence edge less the insulator's, and that for electrons is the insulator's conduction edge less the channel's. By our own rule, the glass's valence edge passes over one filled level for every 20 anions, which in oxides usually puts it 0.2 to 0.7 eV under the highest, and with nitrogen can put it further. Its conduction edge passes over up to as many empty levels that are spread over fewer than ten atoms.", "run_times": ["r²SCAN and HSE06 on the channel's crystal in our DFT code (8 atoms): 44 s on 16 vCPUs (Intel Xeon).", "melt, quench and vibrations of the glass with PET-MAD, 6 runs (99 atoms): 1,071 to 1,687 s each on 4 vCPUs (AMD EPYC, Intel Xeon).", "r²SCAN relaxation of the glass in our DFT code, 6 runs (99 atoms): 210 to 593 s each on 16 vCPUs (AMD EPYC).", "levels of the glass in our DFT code, once with HSE06 and twice with dielectric-dependent PBE0, 6 runs (99 atoms): 359 to 707 s each on 16 vCPUs (AMD EPYC, Intel Xeon).", "melt and quench of the insulator on the channel with PET-MAD, 10 runs (224 atoms): 594 to 1,054 s each on 16 vCPUs (AMD EPYC, Intel Xeon).", "r²SCAN relaxation of the stack in our DFT code, 10 runs (224 atoms): 370 to 899 s each on 16 vCPUs (AMD EPYC, Intel Xeon)."]}